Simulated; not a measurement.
{"material": "amorphous C₅₃Si₃₁O₁₀H₆ at 2.655 g/cm³", "nominal_atomic_percent": {"C": 53.0, "H": 6.0, "O": 10.0, "Si": 31.0}, "how_its_cells_were_made": "Learned potentials (NEPs) cooled 6 melts of about 103 atoms (starting temperature 3800 to 4000 K) at 8.8 to 550 K/ps, at the stated density. Of several coolings of each, the amorphous one of lowest energy was annealed by the learned potential PET-MAD. The amorphous ones were 4 from NEP89 and 2 from the NEP fitted to PBEsol. VASP, in r²SCAN+rVV10 without spin, then relaxed each glass's atoms at 0 K. Springs hindered gas molecules from forming while it was hot, and O from bonding to C or H. The density is an input. So fast a quench leaves far more dangling bonds than a real film has, and the composition may really crystallise or unmix.", "cell": "Number 5 of 6. One cell's values scatter about the glass's.", "atoms_in_the_cell": {"C": 55, "H": 6, "O": 11, "Si": 32}, "structure": {"method": "A learned potential's quench, last relaxed in r²SCAN+rVV10 by our DFT code.", "cubic_cell_side_angstrom": 10.289, "positions_angstrom": {"C": [[5.92, 3.2, 9.98], [0.03, 1.63, 2.38], [2.42, 2.92, 2.36], [3.35, 4.44, 6.46], [8.11, 3.15, 9.18], [6.9, 4.62, 4.91], [5.89, 0.83, 0.9], [1.42, 1.72, 3.0], [1.29, 7.43, 7.74], [3.73, 9.53, 7.2], [6.17, 6.72, 3.09], [4.32, 3.68, 7.08], [3.03, 2.27, 4.64], [3.69, 2.79, 8.06], [1.51, 2.08, 4.5], [3.42, 3.19, 3.54], [6.14, 8.73, 5.86], [9.0, 7.57, 5.39], [8.28, 1.08, 4.9], [9.85, 0.24, 1.99], [9.59, 2.75, 2.35], [10.22, 5.78, 0.34], [7.07, 2.35, 9.82], [0.74, 3.38, 4.68], [5.71, 1.41, 7.64], [1.3, 2.9, 9.34], [7.73, 10.18, 3.11], [4.46, 1.61, 8.37], [3.27, 5.19, 5.14], [8.53, 4.07, 0.09], [6.57, 3.37, 5.33], [1.77, 4.24, 1.93], [9.45, 6.62, 2.58], [4.11, 1.82, 3.63], [2.08, 4.28, 7.29], [7.15, 4.17, 8.32], [6.0, 4.39, 9.3], [9.42, 0.41, 4.62], [7.09, 1.01, 0.08], [8.99, 5.32, 3.15], [6.5, 6.87, 1.83], [6.29, 3.38, 2.45], [9.51, 5.15, 6.59], [2.24, 0.45, 2.79], [3.29, 2.1, 1.37], [6.03, 8.81, 8.94], [9.16, 9.89, 3.34], [7.24, 0.85, 3.94], [3.94, 4.63, 3.82], [8.29, 7.27, 7.99], [6.68, 6.78, 0.53], [10.24, 6.7, 1.42], [3.6, 0.96, 2.4], [2.36, 3.2, 8.27], [9.16, 5.17, 9.86]], "H": [[7.23, 9.72, 2.27], [2.2, 5.17, 4.91], [0.99, 8.03, 8.62], [3.38, 2.43, 5.63], [2.29, 10.13, 3.69], [8.17, 1.75, 5.75]], "O": [[1.01, 8.14, 3.57], [4.14, 7.1, 9.75], [2.81, 6.96, 2.12], [4.33, 5.1, 1.07], [9.68, 0.82, 9.45], [4.46, 6.82, 7.0], [0.03, 2.07, 6.98], [1.19, 9.82, 6.24], [5.02, 9.22, 3.27], [8.04, 9.94, 7.45], [8.53, 8.89, 0.13]], "Si": [[8.12, 3.77, 1.97], [3.2, 5.38, 2.24], [7.81, 8.48, 6.56], [8.44, 5.44, 8.1], [7.54, 7.89, 9.58], [6.8, 0.14, 8.46], [0.56, 0.89, 5.61], [3.49, 0.12, 8.85], [0.47, 3.87, 6.32], [2.28, 8.6, 6.56], [8.78, 0.19, 0.41], [1.39, 7.77, 1.99], [5.83, 4.88, 3.46], [3.66, 7.0, 5.48], [9.88, 2.24, 8.68], [6.13, 3.16, 7.05], [4.55, 8.75, 10.13], [5.4, 7.99, 4.26], [9.91, 6.98, 6.93], [8.47, 5.64, 5.04], [5.14, 2.52, 1.15], [4.83, 9.94, 1.8], [5.09, 0.18, 6.09], [2.13, 1.38, 10.26], [2.08, 5.83, 8.47], [1.29, 9.98, 1.38], [5.17, 5.86, 10.17], [5.94, 2.16, 3.93], [0.22, 4.14, 3.13], [1.28, 4.53, 0.14], [9.65, 8.09, 3.76], [5.13, 8.28, 7.38]]}}, "density": {"method": "It's an input.", "g_per_cm3": 2.65}, "pressure": {"method": "The static pressure at that density, in r²SCAN+rVV10 by our DFT code.", "known_error": "It was within 1.5 GPa of VASP's in 19 films. It depends on the quench, and isn't a prediction of a deposited film's stress.", "gpa": -0.5}, "thermal_conductivity": {"method": "Calculated by the harmonic theory of Allen and Feldman, in r²SCAN+rVV10 without spin, by our plane-wave PAW DFT code. That relaxed the cell's atoms again at its volume, to 0.003 eV/Å, and found its force constants by perturbation theory, at 500 eV and the k-point (¼, ¼, ¼). They were interpolated to 4×4×4 wavevectors. The long-ranged forces of the Born charges are left out in this cell, where the filled and empty levels at that k-point, which may be a defect's, lie within 0.5 eV, and the levels there are smeared by 0.05 eV. A mode's diffusivity sums its couplings to the others by the heat flux, and we gave that sum's delta function a Gaussian's standard deviation of 1.9 meV, which is four spacings of the lower half of the modes. The modes have Bose–Einstein statistics, and the structure is frozen at every temperature. Anharmonicity, the long free paths of sound waves, any electrons' heat and a film's interfaces are left out.", "known_error": "It failed its check, and can read far too low. For 17 films of silicon nitride, silicon and carbon at room temperature, it gave a median 0.7 of the measured value, and 0.4 to 1.0 for eight in ten. It told them apart no better than one constant does. Hydrogenated silicon came out at a third of the measured value, and a bulk diamond-like carbon at under a tenth. Three carbon films read 0.8 to 1.5 at room temperature, and 0.4 to 0.9 at 100 K.", "cautions": ["Some of these results are doubtful; see the notes after them."], "at_300_k_w_per_m_k": 1.02, "along_x_y_and_z_at_300_k_w_per_m_k": [1.01, 1.01, 1.05], "by_temperature_w_per_m_k": {"100 K": 0.426, "150 K": 0.66, "200 K": 0.827, "250 K": 0.943, "300 K": 1.02, "400 K": 1.13, "500 K": 1.18, "600 K": 1.22}, "notes_on_the_results": {"cautions": ["In this cell, halving or doubling the Gaussian changes the value at 100 K by 21%."]}}, "run_times": ["r²SCAN+rVV10 relaxation, perturbation theory and Allen–Feldman sums in our DFT code (104 atoms): 458 s on 16 vCPUs (AMD EPYC)."]}